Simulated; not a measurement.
{"material": "amorphous SiO₂/largely crystalline HfO₂ with an oxide layer of 50% Mg and 50% Ti", "family": "dipole layers between amorphous silica and largely crystalline hafnia", "design": {"dopant": "Mg", "codopant": "Ti", "share": 50}, "added_cations_1e14_per_cm2": {"Mg": 3.63, "Ti": 3.63}, "method": "Learned potentials made this structure. NEP89 quenched the two films, and PET-MAD relaxed them, and then, with every mass set to 25 u, melted the middle of the stack at 5000 K, held it at 3200 K for 4.5 ps, cooled it to 1400 K in 9 ps and then to 100 K, and relaxed it. r²SCAN at 500 eV (PAW, Γ point, dipole correction) then relaxed it for up to 12 steps, towards 0.12 eV/Å. Atoms tagged 0 stayed where the potentials put them, and those tagged 2 moved as one body. The undoped stacks' and crystalline oxides' values were calculated beforehand in the DFT code, with the same PAW files. A threshold shift is the vacuum step of a blank, which is the same stack with a layer of HfO₂, less this stack's.", "check_against_measurements": "This method missed its check: for six elements, differences between mean shifts were 0.32 V off, where 0.25 was allowed and predicting no change gives 0.44. That supports a large change's direction, and not its size. The other quantities are unchecked. Measured with Ti alone, in other stacks: about +0.25 V for 1 nm of its oxide (Maeng et al., Applied Physics Letters 96, 082905, 2010).", "limits": "There is no silicon channel, gate metal or fixed charge, and the layer was put at the interface by hand. The potentials have no explicit long-range electrostatics. PET-MAD's energies favour large dipoles more than r²SCAN's do, so it probably exaggerates differences between layers. The slab's free faces can set its gap. The melt's height is fixed by an assumed volume for each oxide, which the added thickness mostly repeats.", "note": "This is one small glass. Its step scatters from glass to glass by 0.6 to 1.2 V, depending on the layer, so only the mean of many is a prediction. A state's shares are as the DFT code divides it among the atoms, and another division would give other shares.", "zero_of_the_shifts": "The blank only adds HfO₂ to HfO₂, which should shift nothing, yet its vacuum step lies 0.26 ± 0.05 V from that of the stack with no layer, for an unknown cause. So the zero of these shifts is unsure by about that much, and those from the blank were mostly more negative than the measured ones. This layer's mean shift is negative from the blank and positive from the stack with no layer, so the calculation doesn't show which way it moves a threshold.", "threshold_shift_of_all_cells_V": {"mean": -0.203, "standard_error": 0.084, "cells": 128, "mean_from_the_stack_with_no_layer": 0.062}, "r2SCAN": {"vacuum_step_hafnia_less_silica_eV": 1.139, "slab_gap_eV": 2.066, "highest_filled_state_shares": {"O": 0.95, "Si": 0.0, "Hf": 0.05, "Ti": 0.0, "Mg": 0.0}, "lowest_empty_state_shares": {"O": 0.21, "Si": 0.02, "Hf": 0.0, "Ti": 0.77, "Mg": 0.0}, "threshold_shift_V": -2.761, "largest_force_left_eV_per_angstrom": 0.216, "dopants": {"Mg": {"effective_coordination_number": 4.84, "oxygen_bond_angstrom": 2.053, "share_of_its_oxygens_on_Si": 0.27, "share_of_its_oxygens_on_Hf": 0.6}, "Ti": {"effective_coordination_number": 3.85, "oxygen_bond_angstrom": 1.847, "share_of_its_oxygens_on_Si": 0.47, "share_of_its_oxygens_on_Hf": 0.35}}, "Si_O_Si_bridges": 41, "oxygens_on_one_Si": 13, "O_O_bonds": 0}, "structure_from_the_learned_potentials": {"cell_angstrom": [10.5, 10.5, 28.0], "elements": "O Si O Si O O O Si Si Si Si O O O O O O O Si O O O O O O O O Si Si O O O Si Si Si Si O O O O O Si O Si Si O O Si O O O Si Si Si O O Si O O O O O O O O O O Si Si O O Si O O O O Hf O Hf O Hf O O O O O O O Hf O O O O Hf O Hf Hf Hf Hf Hf O O O O O O O O Hf Hf O O O O O O O O Hf Hf O O Hf O Hf O O Hf O Hf O Hf O O Hf O Hf O Hf Hf O Hf O O Ti O Mg O O Mg Ti Mg O Mg O O O Ti Ti O O O O O", "tags": "11100011011101111000110011011101001011001111000111100000000100000100000112211211111112122112122122112222121111211122211212222222211211212212112211111111111111111111", "positions_angstrom": [[8.621, 4.581, 12.228], [1.753, 0.141, 11.81], [7.941, 1.819, 12.656], [8.991, 2.382, 6.188], [5.299, 9.043, 7.087], [9.316, 6.219, 5.102], [0.761, 9.372, 11.817], [7.565, 0.63, 11.634], [4.609, 7.704, 7.67], [2.199, 2.9, 10.887], [3.127, 10.466, 17.883], [5.53, 7.766, 15.425], [9.418, 9.768, 7.45], [8.7, 4.334, 17.423], [6.954, 5.423, 9.424], [2.004, 7.523, 10.332], [4.423, 4.95, 9.417], [3.86, 3.095, 7.975], [1.38, 1.75, 6.547], [6.755, 5.609, 5.094], [1.306, 1.476, 10.901], [4.389, 7.934, 9.294], [10.026, 8.776, 5.101], [5.055, 3.831, 5.836], [5.898, 4.069, 11.509], [6.221, 2.872, 9.187], [8.08, 2.36, 7.542], [3.43, 8.194, 10.597], [9.109, 5.921, 11.511], [8.003, 7.092, 11.801], [10.437, 7.407, 7.3], [0.042, 2.446, 14.805], [5.292, 5.45, 5.768], [2.692, 6.386, 6.119], [3.135, 1.498, 8.891], [8.342, 5.941, 8.728], [4.091, 7.768, 12.0], [9.425, 5.634, 9.887], [0.071, 2.704, 6.46], [8.96, 0.892, 5.484], [1.976, 3.908, 9.54], [0.582, 8.012, 10.972], [10.484, 6.799, 11.859], [7.748, 8.343, 12.8], [9.948, 10.167, 5.951], [8.339, 5.241, 7.287], [8.464, 3.611, 5.269], [7.303, 1.706, 8.822], [5.951, 0.335, 11.68], [3.172, 9.85, 11.097], [2.018, 0.666, 13.255], [4.161, 2.634, 6.453], [5.199, 0.071, 7.602], [8.218, 5.172, 5.668], [0.951, 0.298, 5.949], [2.693, 2.35, 5.782], [10.4, 7.28, 5.669], [2.547, 5.174, 7.212], [3.906, 0.121, 8.58], [10.268, 8.594, 9.709], [8.208, 7.57, 8.569], [5.4, 6.366, 7.135], [3.919, 6.022, 5.085], [6.625, 0.3, 8.31], [1.715, 1.569, 8.11], [3.564, 2.095, 10.29], [4.995, 1.237, 6.476], [9.597, 8.398, 8.299], [3.162, 4.442, 8.54], [3.12, 7.67, 7.013], [1.366, 6.71, 5.267], [5.906, 4.319, 9.921], [3.478, 4.161, 16.317], [1.975, 9.827, 22.911], [1.976, 6.33, 22.915], [8.26, 9.722, 12.077], [1.05, 0.709, 15.085], [1.974, 2.827, 22.911], [9.829, 1.002, 18.662], [0.66, 6.464, 19.227], [6.581, 1.064, 18.193], [6.157, 5.127, 16.882], [7.689, 3.84, 14.758], [0.842, 4.381, 17.047], [3.117, 7.068, 14.732], [4.38, 4.58, 20.902], [1.017, 7.221, 16.648], [9.63, 4.585, 20.9], [3.126, 8.078, 22.487], [8.985, 8.185, 16.868], [0.156, 9.493, 19.048], [9.634, 8.077, 20.902], [3.403, 7.33, 17.62], [3.122, 1.078, 22.484], [6.901, 1.08, 21.098], [10.132, 7.677, 15.298], [0.54, 9.828, 21.382], [5.791, 6.329, 21.386], [8.622, 8.237, 18.899], [4.88, 8.165, 18.793], [9.627, 1.084, 20.899], [1.655, 4.58, 21.097], [9.666, 9.832, 22.85], [9.664, 2.832, 22.851], [4.291, 9.917, 14.132], [9.668, 6.329, 22.857], [5.03, 5.286, 13.964], [5.643, 6.317, 19.33], [1.558, 8.12, 18.348], [10.125, 4.759, 18.731], [6.905, 4.581, 21.096], [3.047, 1.495, 18.361], [5.628, 2.129, 16.654], [6.83, 10.27, 16.111], [4.376, 1.079, 20.901], [7.227, 6.329, 22.914], [4.417, 9.83, 22.859], [8.24, 8.114, 14.335], [9.588, 4.0, 15.579], [8.372, 1.08, 22.483], [0.571, 1.343, 17.081], [4.417, 6.327, 22.855], [8.376, 8.078, 22.486], [1.66, 8.079, 21.095], [3.123, 4.577, 22.485], [7.224, 2.831, 22.912], [6.907, 8.078, 21.097], [5.787, 2.83, 21.385], [7.226, 9.828, 22.912], [6.887, 4.833, 18.633], [8.179, 10.169, 18.958], [5.788, 9.828, 21.386], [2.543, 3.679, 12.179], [8.351, 1.764, 17.688], [0.537, 2.83, 21.382], [8.439, 6.147, 19.112], [8.374, 4.58, 22.485], [1.651, 1.079, 21.095], [5.397, 3.834, 15.671], [0.539, 6.33, 21.386], [5.676, 9.966, 19.331], [2.171, 2.722, 17.074], [4.382, 8.085, 20.904], [4.414, 2.829, 22.854], [4.807, 9.654, 12.506], [8.062, 1.192, 10.159], [4.926, 0.752, 15.472], [4.482, 10.026, 17.076], [0.209, 2.86, 19.26], [2.472, 5.88, 16.34], [7.112, 8.568, 16.093], [4.344, 3.857, 12.738], [6.747, 8.104, 17.872], [3.561, 8.623, 15.907], [10.04, 5.722, 14.799], [3.012, 9.405, 19.122], [2.039, 9.728, 16.842], [4.702, 7.025, 13.948], [7.245, 3.432, 13.05], [0.301, 9.412, 14.695], [5.542, 2.755, 13.831], [6.323, 2.896, 19.188], [2.848, 1.557, 15.623], [6.138, 8.433, 12.966]]}, "structure_after_r2SCAN": {"cell_angstrom": [10.5, 10.5, 28.0], "elements": "O Si O Si O O O Si Si Si Si O O O O O O O Si O O O O O O O O Si Si O O O Si Si Si Si O O O O O Si O Si Si O O Si O O O Si Si Si O O Si O O O O O O O O O O Si Si O O Si O O O O Hf O Hf O Hf O O O O O O O Hf O O O O Hf O Hf Hf Hf Hf Hf O O O O O O O O Hf Hf O O O O O O O O Hf Hf O O Hf O Hf O O Hf O Hf O Hf O O Hf O Hf O Hf Hf O Hf O O Ti O Mg O O Mg Ti Mg O Mg O O O Ti Ti O O O O O", "tags": "11100011011101111000110011011101001011001111000111100000000100000100000112211211111112122112122122112222121111211122211212222222211211212212112211111111111111111111", "positions_angstrom": [[8.726, 4.855, 12.179], [2.003, 0.205, 11.756], [8.194, 2.095, 12.564], [8.991, 2.382, 6.188], [5.299, 9.043, 7.087], [9.316, 6.219, 5.102], [0.985, 9.455, 11.76], [7.813, 0.896, 11.571], [4.609, 7.704, 7.67], [2.407, 2.964, 10.912], [3.758, 11.127, 17.537], [6.038, 8.12, 15.261], [9.418, 9.768, 7.45], [9.271, 5.061, 17.331], [6.986, 5.417, 9.441], [2.214, 7.63, 10.292], [4.442, 4.969, 9.389], [3.86, 3.095, 7.975], [1.38, 1.75, 6.547], [6.755, 5.609, 5.094], [1.545, 1.482, 10.749], [4.539, 7.945, 9.28], [10.026, 8.776, 5.101], [5.055, 3.831, 5.836], [5.939, 4.099, 11.514], [6.219, 2.897, 9.162], [8.08, 2.36, 7.542], [3.646, 8.266, 10.605], [9.288, 6.118, 11.41], [8.284, 7.389, 11.597], [10.437, 7.407, 7.3], [0.382, 2.957, 14.611], [5.292, 5.45, 5.768], [2.692, 6.386, 6.119], [3.08, 1.455, 8.985], [8.342, 5.941, 8.728], [4.393, 7.916, 11.966], [9.517, 5.705, 9.804], [0.071, 2.704, 6.46], [8.96, 0.892, 5.484], [2.017, 3.928, 9.58], [0.782, 8.107, 10.891], [10.723, 6.863, 11.743], [8.07, 8.62, 12.636], [9.948, 10.167, 5.951], [8.339, 5.241, 7.287], [8.464, 3.611, 5.269], [7.294, 1.733, 8.804], [6.199, 0.606, 11.585], [3.389, 9.925, 11.039], [2.412, 0.887, 13.089], [4.161, 2.634, 6.453], [5.199, 0.071, 7.602], [8.218, 5.172, 5.668], [0.951, 0.298, 5.949], [2.693, 2.35, 5.782], [10.4, 7.28, 5.669], [2.547, 5.174, 7.212], [3.906, 0.121, 8.58], [10.393, 8.624, 9.648], [8.208, 7.57, 8.569], [5.4, 6.366, 7.135], [3.919, 6.022, 5.085], [6.625, 0.3, 8.31], [1.715, 1.569, 8.11], [3.746, 2.175, 10.253], [4.995, 1.237, 6.476], [9.597, 8.398, 8.299], [3.162, 4.442, 8.54], [3.12, 7.67, 7.013], [1.366, 6.71, 5.267], [5.909, 4.327, 9.932], [4.083, 4.793, 16.318], [2.63, 10.659, 22.704], [2.63, 7.161, 22.708], [8.559, 10.006, 11.936], [1.47, 1.29, 14.942], [2.628, 3.658, 22.704], [10.426, 1.762, 18.496], [1.326, 7.219, 19.02], [7.212, 1.919, 18.292], [6.757, 5.739, 16.718], [8.059, 4.192, 14.706], [1.388, 5.055, 16.81], [3.624, 7.474, 14.595], [5.035, 5.411, 20.695], [1.565, 7.883, 16.418], [10.284, 5.416, 20.693], [3.78, 8.91, 22.28], [9.496, 8.801, 16.644], [0.716, 10.238, 18.745], [10.288, 8.909, 20.695], [3.957, 8.007, 17.439], [3.777, 1.909, 22.277], [7.555, 1.912, 20.891], [10.611, 8.214, 15.124], [1.194, 10.659, 21.175], [6.445, 7.16, 21.179], [9.181, 9.035, 18.692], [5.459, 8.964, 18.559], [10.281, 1.915, 20.692], [2.31, 5.411, 20.89], [10.321, 10.663, 22.643], [10.319, 3.663, 22.644], [4.73, 10.339, 13.998], [10.322, 7.161, 22.65], [5.505, 5.497, 13.887], [6.289, 7.154, 19.116], [2.123, 8.857, 18.089], [10.766, 5.536, 18.534], [7.559, 5.412, 20.889], [3.713, 2.15, 18.005], [6.245, 2.567, 16.623], [7.402, 10.646, 15.278], [5.031, 1.91, 20.694], [7.882, 7.16, 22.707], [5.072, 10.662, 22.652], [8.683, 8.38, 14.104], [10.002, 4.516, 15.466], [9.026, 1.911, 22.276], [1.115, 1.991, 16.903], [5.072, 7.158, 22.648], [9.031, 8.91, 22.279], [2.314, 8.91, 20.888], [3.777, 5.408, 22.278], [7.878, 3.663, 22.706], [7.562, 8.909, 20.89], [6.441, 3.662, 21.178], [7.88, 10.659, 22.705], [7.525, 5.674, 18.479], [8.769, 10.975, 18.846], [6.442, 10.66, 21.179], [2.75, 3.753, 12.194], [8.944, 2.512, 17.502], [1.192, 3.661, 21.175], [9.089, 6.975, 18.907], [9.029, 5.411, 22.278], [2.306, 1.91, 20.888], [5.956, 4.32, 15.705], [1.194, 7.162, 21.179], [6.24, 10.772, 19.122], [2.692, 3.383, 16.851], [5.036, 8.916, 20.697], [5.068, 3.66, 22.647], [5.087, 9.912, 12.388], [8.23, 1.356, 10.052], [5.762, 1.247, 15.19], [5.091, 10.539, 16.782], [0.872, 3.635, 19.038], [3.009, 6.482, 16.289], [7.627, 9.047, 15.796], [4.515, 3.937, 12.932], [7.315, 8.946, 17.656], [4.136, 9.146, 15.654], [10.424, 6.214, 14.662], [3.578, 10.143, 18.832], [2.634, 10.424, 16.505], [5.206, 7.278, 13.858], [7.477, 3.686, 13.062], [0.63, 10.01, 14.565], [5.898, 2.954, 13.943], [6.931, 3.768, 19.048], [3.21, 2.368, 15.261], [6.457, 8.694, 12.796]]}, "run_times": ["melt and quench of 2 cells with the learned potential PET-MAD, 64 runs (164 atoms): 3,174 to 5,339 s each on 4 vCPUs (AMD EPYC, Intel Xeon).", "r²SCAN relaxation, 128 runs (164 atoms): 105 to 850 s each on 16 vCPUs (AMD EPYC, Intel Xeon).", "HSE06 single point, 4 runs (164 atoms): 424 to 1,184 s each on 16 vCPUs (AMD EPYC, Intel Xeon)."]}